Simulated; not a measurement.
{"formula": "YZrZn4", "space_group": "Pmmm", "property": "plasma frequency and Fermi velocity", "method": {"name": "r²SCAN", "program": "The DFT code and BoltzTraP2 26.3.1", "known_error": "In our tests on 28 metals, its plasma frequencies missed the measured ones by 13% in the median and were mostly too high, most of all in the magnets Fe and FeSn, at 1.7 and 2.6 times the measured."}, "notes": ["BoltzTraP2 interpolated the bands from 790 irreducible k-points. The sums over the Fermi surface are at 300 K, without spin–orbit coupling. The plasma frequency is Drude's, unscreened. All electrons are taken to have one mean free path λ, which isn't calculated. Correlations that make electrons heavier are left out."], "values": {"plasma_frequency_eV": 4.21, "rms_fermi_velocity_1e5_m_per_s": 4.28, "resistivity_times_mean_free_path_1e-16_ohm_m2": 12.8, "lowest_plasma_frequency_eV": 3.58, "highest_plasma_frequency_eV": 5.03, "resistivity_times_mean_free_path_along_best_axis_1e-16_ohm_m2": 9.04, "resistivity_times_mean_free_path_along_worst_axis_1e-16_ohm_m2": 17.7}, "structure": {"cell": {"a": 3.352, "b": 4.348, "c": 7.544}, "sites": [["Y", "1a", 0, 0, 0], ["Zr", "1g", 0, 0.5, 0.5], ["Zn", "2s", 0.5, 0, 0.3394], ["Zn", "2t", 0.5, 0.5, 0.1747]], "relaxed_in": "r²SCAN", "starting_structure": "a calculated one from the Alexandria database"}, "ground_state": {"method": "r²SCAN", "program": "dft", "energy_above_hull_meV_per_atom": 45, "magnetic_order": "none"}, "notes_on_the_results": {"notes": ["The plasma frequency is 5.03 eV along a, 3.87 along b and 3.58 along c, with a root mean square of 4.21. On their own k-mesh, these sums have 0.68 states per eV and atom at the Fermi level.", "The resistivity times λ is 9.04 × 10⁻¹⁶ Ω m² along a, 14.9 along b and 17.7 along c, with a harmonic mean of 12.8."]}, "run_times": {"this_property": ["r²SCAN single point with band energies (6 atoms, 392 k-points, bands at 126 k-points): 13 s on 4 vCPUs (AMD EPYC).", "r²SCAN single point with band energies, 4 runs (6 atoms, 392 k-points): from 6 s (bands at 320 k-points) to 12 s (bands at 790 k-points) on 16 vCPUs (AMD EPYC), summing to 34 s.", "BoltzTraP2, band interpolation and Boltzmann transport, 3 runs (6 atoms, 5 bands): from 6 s (126 irreducible k-points) to 8 s (790 irreducible k-points) on 4 vCPUs (AMD EPYC), summing to 20 s.", "Together these used 11 vCPU-minutes."]}}